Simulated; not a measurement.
{"formula": "TlPaCl6", "space_group": "R-3", "property": "orbital make-up of the electronic states", "method": {"name": "r²SCAN+rVV10, with Löwdin's projections of the states", "program": "our DFT code", "known_error": "In our tests on 61 crystals, our DFT code and VASP agreed within 0.05 eV on a centre and 1 point on a share nine times in ten, but another choice of orbitals often changes a share by 10 to 60% of itself, and typically moves a centre by 0.1 eV, or by 0.3 for an early metal's d and 0.7 for a metal's p."}, "notes": ["Our DFT code projects the states on free atoms' orbitals, made orthogonal by Löwdin's method, and our own script averages over energy, so counts and shares are approximate.", "A shell's centre is the mean energy of the middle 80% of its filled states, over all its element's atoms, and its marks are the means around their 10% and 90% points. Its count includes its share of the bonds, so a formally empty shell has one too.", "Energies are from the valence-band top, and states are counted down to −12 eV, or −17 for Tl 6s, Tl 6p, Pa 6d and Cl 3p. A shell may have gaps between its marks, so its centre is a mean and needn't be a level. Weight in a distant band can pull a mark far out, and the centre too.", "In reality the 5f states of Pa are much changed by spin–orbit coupling and by correlation, which are left out, so their figures are only a rough guide.", "The shares of the highest filled and the lowest empty state are means over any states that are degenerate with them. Those within 0.3 eV can differ, since a flatter band nearby can outweigh that state.", "The rest of the states lies in shells that aren't named, such as most elements' outer s, or in no orbital, as between the atoms. Most metals' empty p shells aren't projected on, so their neighbours' counts and shares take in part of that weight.", "The d shell of Pa is wide enough to take in part of the neighbours' states, so its weight in the filled states can be too high.", "These states are calculated without spin–orbit coupling, which would split Tl 6p.", "The remaining notes are on the crystal's structure and ground state.", "Few compounds of Pa have been made, so a missing competing phase is likelier than usual.", "Where empty 5f levels set the gap, that in r²SCAN+rVV10 can be far narrower than a hybrid functional's, and we haven't tested it against measurement.", "With spin–orbit coupling a gap in r²SCAN+rVV10 is usually too narrow, so it needn't be nearer the real one than the gap without."], "structure": {"cell": {"a": 6.809, "c": 18.932}, "sites": [["Tl", "3a", 0, 0, 0], ["Pa", "3b", 0, 0, 0.5], ["Cl", "18f", 0.0001, 0.395, 0.0894]], "relaxed_in": "r²SCAN+rVV10", "starting_structure": "a calculated one from the Open Quantum Materials Database"}, "values": {"filled_shells": {"Tl 6s": {"electrons_per_atom": 2.0, "centre_eV": -2.57, "lower_mark_eV": -4.0, "upper_mark_eV": -0.1}, "Tl 6p": {"electrons_per_atom": 0.6, "centre_eV": null, "lower_mark_eV": null, "upper_mark_eV": -1.3}, "Pa 6d": {"electrons_per_atom": 2.5, "centre_eV": null, "lower_mark_eV": null, "upper_mark_eV": -1.8}, "Pa 5f": {"electrons_per_atom": 1.6, "centre_eV": -1.38, "lower_mark_eV": -1.9, "upper_mark_eV": -0.8}, "Cl 3p": {"electrons_per_atom": 5.2, "centre_eV": -1.64, "lower_mark_eV": -2.9, "upper_mark_eV": -0.7}}, "shares_within_0.3_eV_of_the_valence_band_top_percent": {"Cl 3p": 65, "Tl 6s": 27, "Pa 5f": 4, "Pa 6d": 1, "the rest": 2}, "shares_within_0.3_eV_of_the_conduction_band_bottom_percent": {"Pa 5f": 95, "Cl 3p": 4, "Tl 6p": 1, "the rest": 1}, "shares_of_the_highest_filled_state_percent": {"Cl 3p": 70, "Tl 6s": 26, "the rest": 4}, "shares_of_the_lowest_empty_state_percent": {"Pa 5f": 99}}, "ground_state": {"method": "r²SCAN+rVV10", "program": "our DFT code", "energy_above_hull_meV_per_atom": 0, "magnetic_order": "none"}, "notes_on_the_results": {"notes": ["Part of Tl 6p lies far down, among the s bands, which pull its lower mark down to −13.7 eV, and can pull its centre too, which comes out at −4.39 eV, so neither is given as a value.", "Part of Pa 6d lies far down, among the s bands, which pull its lower mark down to −14.0 eV, and can pull its centre too, which comes out at −4.75 eV, so neither is given as a value."]}, "run_times": {"this_property": ["Our DFT code, r²SCAN+rVV10 single point with density of states (8 atoms, 5×5×5 k-mesh, 10×10×10 k-mesh for the density of states): 26 s on 16 vCPUs (Intel Xeon)."]}}